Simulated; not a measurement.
{"material": "amorphous Cu₅₈.₆Zr₄₁.₄", "nominal_atomic_percent": {"Cu": 58.6, "Zr": 41.4}, "how_its_cells_were_made": "The learned potential PET-MAD-S 1.6 cooled 6 melts of about 99 atoms (starting temperature 1600 to 1800 K) at 13 to 14 K/ps, with its pressure corrected to DFT's, to 45% of their starting temperature, and then to 300 K in a few ps. VASP, in r²SCAN at one k-point, without spin, then relaxed each glass's atoms and volume at 0 K. So fast a quench leaves more disorder than a real glass has, and the composition may really crystallise or unmix.", "cells": 6, "density": {"method": "The volume that VASP's r²SCAN gave after the learned potential's quench.", "known_error": "Against 31 measured amorphous metals it was 3% high on average, and its root-mean-square error in a change was 9%.", "g_per_cm3": 7.6}, "resistivity": {"method": "Calculated by the Kubo–Greenwood formula, in r²SCAN without spin, by our plane-wave PAW DFT code, at 500 eV on a shifted 3×3×3 mesh. The formula's delta function is broadened to a half-width of 0.1 eV at 1/e of its height. The cells' conductivities are averaged over the axes and then over the cells. The structure is VASP's relaxed one, with no thermal motion, so the temperature enters only by the Fermi function. Spin–orbit coupling, localisation beyond the cell, and a real sample's impurities, voids and surfaces are left out.", "known_error": "It narrowly missed our bar on 93 measured amorphous metals with under 40% of Mn, Fe and Co. It was about 10% low on average, and the root-mean-square error of the logarithm was 26% (32% among films), against 53% for one constant. By a split made afterwards, the 71 that are based on transition metals give 21% against 28%, with 83% of clearly different pairs in the right order, where our bar is 85%. All ten that measure over 300 µΩ cm came out at 0.4 to 0.7 of that. Only one of the 93 held nitrogen, and none was a boride or phosphide of an early transition metal.", "numerical_tests": "In tests on other cells, a 4×4×4 mesh moved seven resistivities by −2 to +7%. In PBEsol, 200 atoms moved three glasses' by about 1%, and raised a better conductor's by 19%. Our own sum on VASP's matrix elements agreed within 3% in three cells, in r²SCAN and PBEsol.", "cautions": ["Some of these results are doubtful; see the notes after them."], "at_300_k_microohm_cm": 171.0, "its_standard_error_over_the_cells": 2.0, "by_cell_microohm_cm": {"1": 178.0, "2": 169.0, "3": 173.0, "4": 165.0, "5": 177.0, "6": 166.0}, "at_other_broadenings_microohm_cm": {"0.05 eV": 181.0, "0.2 eV": 167.0, "0.4 eV": 162.0}, "notes_on_the_results": {"cautions": ["In cell 1, the program found no broadening at which the conductivity is level at 300 K.", "Among the checked alloys that were calculated at 100 to 200 µΩ cm, one constant did as well as this method (22%), so a small difference from another such alloy may not be real."]}}, "thermal_conductivity": {"method": "The electrons' part is from the same Kubo–Greenwood sums, in r²SCAN without spin, by our plane-wave PAW DFT code. The vibrations' part is by the harmonic theory of Allen and Feldman, in r²SCAN without spin, by our plane-wave PAW DFT code. That relaxed the atoms of cells 1 and 2 again, and found the force constants by perturbation theory, at 500 eV and Γ with the levels smeared by 0.2 eV. They were interpolated to 4×4×4 wavevectors, and the theory's delta function was given a standard deviation of 0.49 to 0.5 meV. The structure is frozen at every temperature. Anharmonicity and the long free paths of sound waves are left out.", "known_error": "It failed our check on 17 totals from laboratories, with a root-mean-square error of the logarithm of 44%, against 42% for a guess from one resistivity for all. Without one paper's three Fe–Sn films, whose values are indirect, those are 27 and 39%. By a split made afterwards, the seven non-magnetic ones, all bulk glasses of Zr or Pd, give 9 and 15%, but are too few to judge by. The electrons' part has the resistivity's error. In five non-magnetic glasses the vibrations' part was 0.4 to 0.8 of what the measured total leaves after the Wiedemann–Franz law. Only room temperature was compared.", "total_at_300_k_w_per_m_k": 4.98, "electrons_part_at_300_k_w_per_m_k": 4.3, "their_lorenz_number_v2_per_k2": 2.45e-08, "vibrations_part_at_300_k_w_per_m_k": 0.68, "total_by_temperature_w_per_m_k": {"100 K": 1.97, "150 K": 2.76, "200 K": 3.51, "250 K": 4.25, "300 K": 4.98, "400 K": 6.45, "500 K": 7.94, "600 K": 9.44}}, "thermopower": {"method": "The same Kubo–Greenwood sums, in r²SCAN without spin, by our plane-wave PAW DFT code.", "known_error": "It isn't converged in the mesh or the broadening, and halving or doubling that flipped its sign in about a third of 270 alloys. In three papers' nine glasses, eight of them based on Ca or Ga, its sign was right, and its root-mean-square error was 4 µV/K, against 6 for guessing zero. It didn't follow their changes with composition.", "at_300_k_microvolt_per_k": 3.2, "its_standard_error_over_the_cells": 0.6, "at_other_broadenings_microvolt_per_k": {"0.05 eV": 2.2, "0.2 eV": 2.7}}, "density_of_states": {"method": "Our sums over the same levels, in r²SCAN without spin, by our plane-wave PAW DFT code, each broadened by exp(−x²/s²) with s = 0.15 eV, and counting both spins.", "known_error": "It wasn't checked against measurements. A measured Sommerfeld coefficient is larger than the bare one, by the electrons' coupling to vibrations and spins.", "at_the_fermi_level_per_ev_and_atom": 0.74, "bare_sommerfeld_coefficient_mj_per_k2_and_mole_of_atoms": 1.7, "by_depth_below_the_fermi_level_per_ev_and_atom": {"0.5 eV": 0.79, "1 eV": 0.7, "1.5 eV": 0.59, "2 eV": 0.58, "2.5 eV": 1.61, "3 eV": 2.83, "3.5 eV": 2.86, "4 eV": 2.83, "4.5 eV": 1.7, "5 eV": 0.56, "5.5 eV": 0.26, "6 eV": 0.18, "6.5 eV": 0.13, "7 eV": 0.11, "7.5 eV": 0.06, "8 eV": 0.04}}, "thermodynamics": {"method": "Our harmonic sums over the modes of cells 1 and 2, in r²SCAN without spin, by our plane-wave PAW DFT code, at constant volume and with no part for electrons or spins.", "known_error": "They weren't checked against measurements. They leave out anharmonicity, expansion, the glass transition and the configurational entropy.", "heat_capacity_j_per_g_k": {"100 K": 0.228, "150 K": 0.277, "200 K": 0.299, "250 K": 0.311, "300 K": 0.317, "400 K": 0.324, "500 K": 0.327, "600 K": 0.329}, "vibrational_entropy_at_300_k_j_per_k_and_mole_of_atoms": 36.3, "zero_point_energy_mev_per_atom": 27.6}, "run_times": ["r²SCAN ground state and Kubo–Greenwood sums in our DFT code, 6 runs (99 atoms): 280 to 352 s each on 16 vCPUs (AMD EPYC).", "r²SCAN relaxation, perturbation theory and Allen–Feldman sums in our DFT code, 2 runs (99 atoms): 787 to 976 s each on 16 vCPUs (AMD EPYC)."]}